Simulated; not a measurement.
{"formula": "ZnS", "space_group": "F-43m", "property": "the elastic constants, and the bulk, shear and Young's moduli", "method": {"name": "small strains, starting from the crystal as relaxed in LAK", "program": "VASP 6.6.1", "run_in": "LAK", "as_run": ["VASP strained the relaxed crystal, in LAK."], "in_general": "The cell is strained slightly along each independent direction, its atoms are relaxed, and the elastic constants are read from the stresses, in the ground state's own method and magnetic order. The moduli are Hill's means for a dense polycrystal at 0 K. They say how a perfect crystal gives at first, and nothing of when it yields or breaks. Our DFT code, VASP or ABINIT gives the forces and stresses, and our own scripts fit the constants to them. Outside our DFT code they also relax the atoms, and they correct VASP's stress for its cutoff."}, "notes": ["VASP strained the relaxed crystal, in LAK."], "structure": {"cell": {"a": 5.455}, "sites": [["Zn", "4a", 0, 0, 0], ["S", "4c", 0.25, 0.25, 0.25]], "relaxed_in": "LAK", "starting_structure": "a measured one from the Crystallography Open Database"}, "values": {"bulk_modulus_in_GPa": 76, "shear_modulus_in_GPa": 35, "Young's_modulus_in_GPa": 90}, "notes_on_the_results": {"notes": ["Elastic constants in GPa (atoms relaxed under strains of about 1%): C₁₁ = 105, C₁₂ = 61.4, C₄₄ = 47.2.", "A polycrystal, by Hill's mean: bulk modulus 76.0 GPa, shear modulus 34.6 GPa, Young's modulus 90.2 GPa, Poisson's ratio 0.30."]}, "run_times": {"this_calculation": ["The learned potential PET-OMat, finite-difference Hessian to precondition DFT's relaxation, 2 runs (2 atoms): 7 s each on 4 vCPUs (Intel Xeon).", "VASP, LAK relaxation in a fixed cell for the elastic constants, 2 runs (2 atoms, 432 k-points): 49 s (2 steps) and 60 s (3 steps) on 4 vCPUs (AMD EPYC).", "Together these used 8.2 vCPU-minutes."]}}